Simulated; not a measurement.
{"material": "amorphous SiO₂/largely crystalline HfO₂ with an oxide layer of 50% Dy and 50% V", "family": "dipole layers between amorphous silica and largely crystalline hafnia", "design": {"dopant": "Dy", "codopant": "V", "share": 50}, "added_cations_1e14_per_cm2": {"Dy": 3.63, "V": 3.63}, "method": "Learned potentials made this structure. NEP89 quenched the two films, and PET-MAD relaxed them, and then, with every mass set to 25 u, melted the middle of the stack at 5000 K, held it at 3200 K for 4.5 ps, cooled it to 1400 K in 9 ps and then to 100 K, and relaxed it. r²SCAN in our DFT code at 500 eV (PAW, Γ point, dipole correction) then relaxed it for up to 12 steps, towards 0.12 eV/Å. Atoms tagged 0 stayed where the potentials put them, and those tagged 2 moved as one body. The undoped stacks' and crystalline oxides' values were calculated beforehand in our DFT code, with the same PAW files. A threshold shift is the vacuum step of a blank, which is the same stack with a layer of HfO₂, less this stack's. The learned potential is poor for open 4f shells, so it melted Y in place of Dy, and only the DFT relaxation tells the two apart. There Dy is trivalent, with its 4f electrons held in the core, so their levels are left out of the gap.", "check_against_measurements": "This method missed its check: for six elements, differences between mean shifts were 0.32 V off, where 0.25 was allowed and predicting no change gives 0.44. That supports a large change's direction, and not its size. The other quantities are unchecked. Measured with Dy alone, in other stacks: about −0.25 V from a 1 nm cap, of which an unknown share reached the interface (Van Elshocht et al., Journal of Vacuum Science and Technology B 27, 209, 2009). No measured shift was compared for V.", "limits": "There is no silicon channel, gate metal or fixed charge, and the layer was put at the interface by hand. The potentials have no explicit long-range electrostatics. PET-MAD's energies favour large dipoles more than r²SCAN's do, so it probably exaggerates differences between layers. The slab's free faces can set its gap. The melt's height is fixed by an assumed volume for each oxide, which the added thickness mostly repeats.", "note": "This is one small glass. Its step scatters from glass to glass by 0.6 to 1.2 V, depending on the layer, so only the mean of many is a prediction. A state's shares are as our DFT code divides it among the atoms, and another division would give other shares.", "caution": "Some of these results are doubtful; see the notes after them.", "zero_of_the_shifts": "The blank only adds HfO₂ to HfO₂, which should shift nothing, yet its vacuum step lies 0.26 ± 0.05 V from that of the stack with no layer, for an unknown cause. So the zero of these shifts is unsure by about that much, and those from the blank were mostly more negative than the measured ones.", "threshold_shift_of_all_cells_V": {"mean": -0.297, "standard_error": 0.083, "cells": 126, "mean_from_the_stack_with_no_layer": -0.037}, "r2SCAN": {"vacuum_step_hafnia_less_silica_eV": -1.733, "slab_gap_eV": 1.88, "highest_filled_state_shares": {"O": 0.95, "Si": 0.04, "Hf": 0.0, "Dy": 0.01, "V": 0.01}, "lowest_empty_state_shares": {"O": 0.22, "Si": 0.0, "Hf": 0.02, "Dy": 0.0, "V": 0.75}, "threshold_shift_V": 0.735, "largest_force_left_eV_per_angstrom": 0.175, "dopants": {"Dy": {"effective_coordination_number": 5.44, "oxygen_bond_angstrom": 2.274, "share_of_its_oxygens_on_Si": 0.29, "share_of_its_oxygens_on_Hf": 0.47}, "V": {"effective_coordination_number": 3.99, "oxygen_bond_angstrom": 1.744, "share_of_its_oxygens_on_Si": 0.06, "share_of_its_oxygens_on_Hf": 0.67}}, "Si_O_Si_bridges": 46, "oxygens_on_one_Si": 4, "O_O_bonds": 0}, "structure_from_the_learned_potentials": {"cell_angstrom": [10.5, 10.5, 30.0], "elements": "O O Si Si Si Si O Si O O O Si O O O O O O O O Si Si Si Si O O O O O O O Si O O O O O O Si O Si O O O Si Si Si Si O O Si Si Si O O O Si O O O O O O Si Si Si O O O O O O Hf O O O Hf O Hf O O Hf Hf O Hf O O O O Hf O Hf Hf O O O O O O O O O O O O O O O O Hf O O Hf Hf O Hf O O O O Hf Hf Hf O Hf Hf Hf Hf O O O O O O Hf O O O O Hf Hf O O Hf O Dy V O Dy O O V Dy O O O O O O O O V O O Dy O V O", "tags": "010000111110011101010010010000100010011011011011111011111011000100110000112111222221222122211122112221212111111212222112121212211211222112112121111111111111111111111111", "positions_angstrom": [[1.488, 1.186, 7.185], [3.458, 1.477, 9.921], [5.208, 3.607, 6.529], [2.001, 6.512, 8.75], [0.108, 1.765, 7.879], [2.524, 10.424, 6.959], [9.67, 3.233, 11.515], [9.301, 0.397, 14.361], [2.57, 3.58, 10.924], [1.606, 1.297, 11.827], [7.142, 4.13, 14.966], [10.142, 4.735, 8.179], [2.964, 9.984, 8.478], [9.665, 8.627, 10.505], [4.727, 9.696, 10.558], [7.906, 9.989, 14.17], [0.076, 7.246, 5.385], [8.674, 7.923, 12.818], [6.92, 10.474, 6.397], [5.896, 8.688, 12.927], [5.449, 0.636, 6.731], [6.545, 5.991, 6.67], [3.752, 4.552, 11.446], [3.738, 6.014, 6.394], [5.057, 3.62, 8.145], [6.5, 3.602, 10.067], [7.717, 6.801, 5.914], [5.443, 2.107, 6.052], [2.614, 6.814, 5.561], [1.752, 9.341, 6.027], [2.237, 7.157, 10.19], [5.653, 4.68, 9.208], [9.348, 0.839, 7.37], [1.266, 7.563, 7.753], [7.486, 9.702, 11.358], [9.539, 5.99, 7.358], [3.376, 6.123, 7.979], [3.365, 8.327, 12.338], [9.043, 4.662, 11.013], [9.103, 8.836, 6.5], [4.579, 9.415, 12.181], [0.78, 1.986, 9.404], [10.342, 3.314, 7.399], [7.336, 2.192, 12.068], [6.556, 3.585, 11.686], [9.23, 7.217, 6.314], [2.042, 2.06, 10.498], [7.47, 9.039, 12.838], [4.549, 5.3, 10.22], [9.071, 4.528, 9.396], [8.897, 1.811, 11.659], [4.172, 0.146, 9.356], [2.371, 7.187, 11.804], [7.64, 4.813, 11.861], [9.843, 6.02, 11.338], [0.899, 7.682, 12.374], [9.885, 7.577, 11.759], [7.96, 9.428, 8.594], [9.588, 1.016, 12.909], [8.995, 0.844, 10.325], [6.523, 4.466, 6.103], [3.907, 4.44, 5.966], [3.986, 0.092, 6.211], [8.533, 9.769, 10.12], [1.427, 7.761, 6.137], [8.323, 10.082, 7.168], [5.028, 3.824, 12.258], [2.979, 5.74, 12.278], [5.176, 6.732, 6.203], [1.083, 5.178, 8.79], [6.45, 5.825, 8.321], [5.37, 0.556, 8.35], [7.218, 1.65, 20.538], [6.501, 3.254, 17.568], [7.336, 4.209, 22.792], [0.275, 8.371, 18.902], [5.595, 9.524, 19.241], [9.077, 5.687, 20.985], [7.337, 7.99, 24.171], [0.342, 6.743, 22.59], [3.837, 4.215, 22.802], [5.587, 5.325, 23.076], [3.835, 7.993, 24.177], [9.127, 8.191, 20.784], [5.587, 0.081, 23.084], [0.337, 4.214, 22.802], [9.086, 1.444, 24.564], [5.527, 2.809, 20.615], [2.086, 1.449, 24.572], [3.836, 2.745, 24.195], [5.587, 1.446, 24.562], [0.337, 6.946, 20.473], [7.374, 7.001, 20.501], [7.803, 3.398, 19.876], [2.087, 9.141, 24.608], [2.087, 3.893, 24.615], [3.748, 0.678, 18.729], [7.291, 0.534, 18.813], [9.083, 3.889, 24.613], [0.34, 9.468, 22.792], [3.829, 1.496, 22.609], [5.437, 8.039, 20.588], [2.085, 6.698, 24.555], [5.562, 0.294, 20.87], [7.335, 1.491, 22.607], [10.287, 3.433, 19.923], [2.121, 2.88, 20.684], [4.961, 5.986, 18.415], [5.583, 5.541, 20.914], [5.869, 4.319, 19.221], [7.343, 8.501, 19.053], [3.825, 6.744, 22.591], [9.114, 9.582, 19.292], [0.339, 7.991, 24.176], [5.589, 9.137, 24.603], [2.087, 0.087, 23.089], [7.337, 9.464, 22.785], [3.783, 8.623, 18.649], [0.158, 7.574, 16.05], [3.835, 9.468, 22.792], [1.98, 9.57, 19.274], [0.337, 2.744, 24.196], [3.787, 1.84, 20.405], [9.088, 6.694, 24.544], [0.47, 1.691, 20.524], [9.087, 5.325, 23.076], [2.086, 5.331, 23.08], [3.779, 6.808, 20.291], [5.546, 9.589, 17.087], [5.59, 3.891, 24.614], [0.145, 10.032, 14.815], [2.161, 0.346, 20.914], [5.585, 6.697, 24.542], [0.338, 1.496, 22.609], [7.337, 2.742, 24.192], [2.153, 8.108, 20.656], [9.028, 0.563, 20.9], [9.086, 9.134, 24.602], [2.036, 5.519, 20.95], [1.724, 4.274, 19.121], [9.088, 0.081, 23.085], [3.531, 10.447, 15.678], [7.335, 6.738, 22.588], [3.52, 5.853, 17.01], [0.036, 5.63, 18.927], [7.222, 0.576, 16.58], [3.839, 9.193, 16.72], [9.151, 9.654, 17.131], [0.289, 3.087, 16.284], [9.019, 1.488, 15.52], [7.576, 5.672, 18.948], [9.054, 4.577, 19.072], [3.321, 2.238, 16.882], [1.928, 4.602, 16.879], [1.891, 2.144, 15.201], [0.295, 0.323, 19.102], [4.153, 0.216, 12.973], [4.438, 4.278, 16.042], [1.84, 9.473, 17.14], [5.649, 1.798, 15.607], [3.699, 7.658, 16.001], [0.207, 9.089, 16.47], [3.816, 3.539, 18.867], [1.376, 2.473, 18.036], [2.198, 0.585, 13.705], [2.537, 6.219, 18.713], [6.018, 3.474, 15.902], [9.136, 3.954, 17.547]]}, "structure_after_r2SCAN": {"cell_angstrom": [10.5, 10.5, 30.0], "elements": "O O Si Si Si Si O Si O O O Si O O O O O O O O Si Si Si Si O O O O O O O Si O O O O O O Si O Si O O O Si Si Si Si O O Si Si Si O O O Si O O O O O O Si Si Si O O O O O O Hf O O O Hf O Hf O O Hf Hf O Hf O O O O Hf O Hf Hf O O O O O O O O O O O O O O O O Hf O O Hf Hf O Hf O O O O Hf Hf Hf O Hf Hf Hf Hf O O O O O O Hf O O O O Hf Hf O O Hf O Dy V O Dy O O V Dy O O O O O O O O V O O Dy O V O", "tags": "010000111110011101010010010000100010011011011011111011111011000100110000112111222221222122211122112221212111111212222112121212211211222112112121111111111111111111111111", "positions_angstrom": [[1.488, 1.186, 7.185], [3.468, 1.482, 9.924], [5.208, 3.607, 6.529], [2.001, 6.512, 8.75], [0.108, 1.765, 7.879], [2.524, 10.424, 6.959], [9.645, 3.124, 11.528], [9.122, 0.096, 14.254], [2.515, 3.553, 10.945], [1.516, 1.182, 11.704], [6.69, 3.529, 14.302], [10.142, 4.735, 8.179], [2.964, 9.984, 8.478], [9.636, 8.543, 10.506], [4.672, 9.624, 10.512], [7.679, 9.776, 13.983], [0.076, 7.246, 5.385], [8.506, 7.71, 12.697], [6.92, 10.474, 6.397], [5.729, 8.506, 12.78], [5.449, 0.636, 6.731], [6.545, 5.991, 6.67], [3.715, 4.529, 11.419], [3.738, 6.014, 6.394], [5.057, 3.62, 8.145], [6.494, 3.639, 10.104], [7.717, 6.801, 5.914], [5.443, 2.107, 6.052], [2.614, 6.814, 5.561], [1.752, 9.341, 6.027], [2.188, 7.156, 10.197], [5.653, 4.68, 9.208], [9.348, 0.839, 7.37], [1.266, 7.563, 7.753], [7.39, 9.562, 11.25], [9.539, 5.99, 7.358], [3.376, 6.123, 7.979], [3.16, 8.394, 12.334], [9.038, 4.561, 11.012], [9.103, 8.836, 6.5], [4.468, 9.38, 12.117], [0.762, 2.001, 9.387], [10.342, 3.314, 7.399], [7.284, 2.099, 11.988], [6.535, 3.547, 11.736], [9.23, 7.217, 6.314], [2.025, 2.036, 10.468], [7.305, 8.817, 12.67], [4.504, 5.282, 10.195], [9.073, 4.477, 9.394], [8.846, 1.713, 11.64], [4.172, 0.146, 9.356], [2.278, 7.151, 11.806], [7.668, 4.738, 11.906], [9.88, 5.9, 11.333], [0.802, 7.624, 12.396], [9.811, 7.455, 11.73], [7.96, 9.428, 8.594], [9.487, 0.84, 12.872], [8.985, 0.748, 10.32], [6.523, 4.466, 6.103], [3.907, 4.44, 5.966], [3.986, 0.092, 6.211], [8.52, 9.693, 10.104], [1.427, 7.761, 6.137], [8.323, 10.082, 7.168], [4.975, 3.799, 12.224], [2.951, 5.735, 12.265], [5.176, 6.732, 6.203], [1.083, 5.178, 8.79], [6.45, 5.825, 8.321], [5.37, 0.556, 8.35], [6.781, 1.344, 20.039], [6.142, 3.278, 17.009], [6.888, 3.931, 22.293], [-0.182, 8.035, 18.293], [5.131, 9.214, 18.795], [8.633, 5.393, 20.488], [6.889, 7.712, 23.672], [-0.107, 6.466, 22.091], [3.388, 3.937, 22.303], [5.139, 5.048, 22.576], [3.387, 7.715, 23.678], [8.728, 7.906, 20.278], [5.139, -0.196, 22.585], [-0.112, 3.936, 22.302], [8.638, 1.166, 24.065], [5.105, 2.516, 20.152], [1.637, 1.171, 24.072], [3.388, 2.467, 23.696], [5.139, 1.168, 24.062], [-0.11, 6.641, 19.976], [6.926, 6.714, 20.023], [7.353, 3.08, 19.338], [1.639, 8.863, 24.109], [1.638, 3.616, 24.115], [3.336, 0.302, 18.299], [6.828, 0.223, 18.303], [8.635, 3.612, 24.114], [-0.109, 9.19, 22.292], [3.381, 1.218, 22.109], [4.984, 7.747, 20.144], [1.637, 6.421, 24.056], [5.13, 0.014, 20.397], [6.887, 1.214, 22.107], [9.825, 3.148, 19.48], [1.693, 2.6, 20.262], [4.505, 5.659, 17.934], [5.144, 5.264, 20.422], [5.438, 4.031, 18.765], [6.884, 8.206, 18.625], [3.376, 6.466, 22.092], [8.644, 9.284, 18.803], [-0.11, 7.713, 23.677], [5.14, 8.859, 24.104], [1.638, -0.191, 22.59], [6.888, 9.186, 22.286], [3.36, 8.243, 18.234], [-0.241, 7.078, 15.65], [3.387, 9.19, 22.292], [1.573, 9.273, 18.802], [-0.112, 2.466, 23.697], [3.352, 1.559, 19.944], [8.64, 6.416, 24.044], [0.048, 1.4, 19.978], [8.638, 5.047, 22.576], [1.638, 5.053, 22.581], [3.337, 6.515, 19.774], [5.139, 9.084, 16.665], [5.142, 3.613, 24.115], [-0.149, 9.613, 14.642], [1.725, 0.064, 20.416], [5.137, 6.419, 24.043], [-0.11, 1.218, 22.11], [6.888, 2.464, 23.693], [1.666, 7.806, 20.151], [8.59, 0.294, 20.385], [8.637, 8.857, 24.102], [1.599, 5.239, 20.452], [1.295, 3.967, 18.681], [8.64, -0.197, 22.585], [3.19, 10.02, 15.307], [6.887, 6.46, 22.088], [3.095, 5.43, 16.517], [-0.376, 5.323, 18.454], [6.774, 0.015, 16.073], [3.414, 8.724, 16.296], [8.646, 9.141, 16.687], [-0.093, 2.663, 15.924], [8.718, 1.129, 15.42], [7.141, 5.4, 18.479], [8.609, 4.292, 18.603], [2.951, 1.832, 16.484], [1.532, 4.145, 16.473], [1.496, 1.639, 14.909], [-0.144, -0.05, 18.608], [4.052, 0.184, 12.895], [3.996, 3.884, 15.484], [1.497, 9.01, 16.714], [5.173, 1.392, 15.488], [3.257, 7.224, 15.511], [-0.209, 8.516, 16.279], [3.414, 3.181, 18.395], [0.943, 2.086, 17.744], [1.925, 0.101, 13.422], [2.1, 5.887, 18.197], [5.586, 3.099, 15.41], [8.755, 3.712, 17.074]]}, "notes_on_the_results": {"known_limit": "Where our DFT code holds a lanthanide's 4f shell in the core, it uses pslibrary's PAW files with an added f projector. That projector was set by agreement with VASP, so a repeat in VASP isn't wholly independent. "}, "run_times": ["melt and quench of 2 cells with the learned potential PET-MAD, 64 runs (168 atoms): 2,543 to 5,725 s each on 4 vCPUs (AMD EPYC, Intel Xeon).", "r²SCAN relaxation in our DFT code, 128 runs (168 atoms): 115 to 1,198 s each on 16 vCPUs (AMD EPYC, Intel Xeon).", "HSE06 single point in our DFT code, 4 runs (168 atoms): 693 to 1,513 s each on 16 vCPUs (AMD EPYC, Intel Xeon)."]}